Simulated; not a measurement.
{"title": "Dissociative adsorption, on bare Cu(110): CoCp(CO)₂ dissociates at its bond to CO", "sort": "dissociative adsorption", "process": "Steps of this sort occur in chemical vapour and atomic layer deposition. These molecules and this surface are one of many combinations that were calculated for comparison, and need not be a working process.", "equation": "CoCp(CO)₂ → Co(C₅H₅)(CO)* + CO*", "notation": "A star marks what is bound to the surface. Cp is cyclopentadienyl and CO is carbonyl.", "surface": "bare Cu(110)", "molecules": ["CoCp(CO)₂, dicarbonyl(cyclopentadienyl)cobalt"], "series": [{"series": "on several surfaces: CoCp(CO)₂ dissociates at its bond to CO", "what_changes": "the surface", "here": "bare Cu(110)"}], "method": {"slab": "The slab was cut from the bulk crystal, with 6 atomic layers. The lowest 2 are held at the bulk's places. The cell has r²SCAN+rVV10's own lattice constants. For this record DFT relaxed all but the 24 held atoms of the slab's 72 (Cu₇₂), in a periodic cell of 10.07 by 10.68 Å at 90° (1.08 nm²) that is 25 Å high.", "dft": "Plane-wave PAW DFT in our DFT code, with a cutoff of 540 eV (around which the plane waves fade out), a 4×4 mesh of k-points shifted from Γ by 0.5 and 0.5 of a step, Gaussian smearing of 0.2 eV and a dipole correction. Each gas is one molecule in a box, at the same cutoff. Structures were converged on r²SCAN+rVV10's own forces, to 0.03 eV/Å unless a doubt says otherwise, by our optimiser, in which a learned potential only chooses the next point. Each energy is then a single point with a search for lower electronic states, magnetic ones included. The values in rev-vdW-DF2 and RPBE are such single points on r²SCAN+rVV10's structures, and not those methods' own minima or saddles. RPBE has no dispersion term, so can put a state that dispersion binds, as it does a large adsorbed molecule, far too high.", "search": "Paths were searched with the potential PET-MAD (PET-MAD-S 1.6, learned from r²SCAN without spin), with D3(BJ) added. From 16 choices of reacting atoms it relaxed 224 poses with the bonds half made, tried to climb from 33 of them to saddles, and drove the bonds from 20 other starts, and found 46 paths, repeats included. The choices were of these sorts: over one Cu atom; with the molecule's Co brought to a Cu atom bonded to seven Cu, and its C to a Cu atom bonded to seven Cu; with the molecule's Co brought to a Cu atom bonded to seven Cu, and its C to a Cu atom bonded to eleven Cu; with the molecule's Co brought to a Cu atom bonded to eleven Cu, and its C to a Cu atom bonded to seven Cu; with the molecule's Co brought to a Cu atom bonded to eleven Cu, and its C to a Cu atom bonded to eleven Cu. A second learned potential made 181 further searches for saddles and relaxed 200 poses of the adsorbed gas. 10 of the lowest paths were then tried in DFT. The record gives one that runs downhill from the gas if there is one, and otherwise the lowest, preferring those without side reactions. Each saddle has a negative curvature in DFT, and was followed down on both sides. A lower path, or another reaction altogether, may exist. Any barrier between the gas and the path's start wasn't searched for in DFT.", "zero_point_terms": "They are harmonic, from the vibrations of 16 atoms at and around the reacting bonds, with all the others held. Each is for r²SCAN+rVV10's own states, and needn't suit a method whose value is between others.", "warnings": "The optimiser's points go through the program's interface for dynamics, which can warn of a trajectory's energy whenever the search jumps to an unrelated structure. A real change of electronic state at a given structure shows against its single point, and is then listed as a doubt."}, "known_errors": ["This sort of step missed our check against measurements. Against 10 barriers from the gas to the dissociation of H₂, CH₄ and NH₃ on elemental metals, derived from experiments, r²SCAN+rVV10 was off by 0.34 eV on average (55% of their mean size), and too low in 9. Of 24 differences over 0.3 eV between those cases, r²SCAN+rVV10 had the right sign in 24, and was off by 0.26 eV (35%) on average. Most of the references are for a rigid face, where ours relaxes. That of H₂ on Ru is on the way in from the gas, where ours is a later saddle. No precursor was checked.", "In 97 random steps of this kind, searched with one potential, a second search with twice the tries found a path more than 0.1 eV lower, or one with no barrier, in 16, where barriers averaged 0.9 eV. Three slower ones hadn't ended, and neither search can find a mechanism that wasn't among its routes.", "On our structures, mostly of non-metals, VASP's single points repeated 133 of r²SCAN+rVV10's barriers to 0.008 eV on average (1% of their mean size), and 159 reaction energies to 0.012 eV (1%). A finer k-mesh moved such values by under 0.01 eV on average (under 1%), and by 0.17 eV at most.", "Energies are electronic ones, extrapolated to no smearing, with no zero-point, thermal or entropy terms and no spin–orbit coupling. They hold for this slab and coverage, and the slab's size wasn't varied for this case."], "doubts": ["Some of these results are doubtful; see the notes after them."], "reacting_bonds": {"site_and_mechanism": "over one Cu atom", "bonds_to_break": ["Co73–C84"], "pairs_that_the_search_drew_together": ["Co73–Cu67", "C84–Cu67"]}, "outcome": "One saddle was found on the path.", "values": [{"quantity": "barrier", "definition": "The energy of the saddle less that of the adsorbed complex. The path itself starts 0.72 eV above the latter, and no barrier between those two was calculated.", "eV": null, "withheld_because": ["In the adsorbed complex, Co73–C74, Co73–C75, Co73–C77 and Co73–C78 parted, so that isn't a state of the whole gas."]}, {"quantity": "saddle's energy from the gas", "definition": "The energy of the saddle less that of the reactants apart. It's negative where the saddle lies below the gas's level.", "eV": {"r²SCAN+rVV10": -1.7, "rev-vdW-DF2": -1.09, "RPBE": 0.63}, "agreement": "The slab's 2 methods with dispersion agree on the sign, and span 0.61 eV, or 36% of r²SCAN+rVV10's value. RPBE, without dispersion, has the opposite sign to r²SCAN+rVV10.", "zero_point_term_to_add_eV": {"r²SCAN+rVV10": -0.09}}, {"quantity": "reverse barrier", "definition": "The energy of the saddle less that of the path's end.", "eV": {"r²SCAN+rVV10": 0.51, "rev-vdW-DF2": 0.48, "RPBE": 0.47}, "agreement": "The slab's 2 methods with dispersion span 0.03 eV, or 6% of r²SCAN+rVV10's value.", "zero_point_term_to_add_eV": {"r²SCAN+rVV10": -0.01}}, {"quantity": "largest rise", "definition": "Each method's own largest rise from one state to a later one, between the reactants and the products, among the states that it calculated. In r²SCAN+rVV10 it's from the adsorbed complex to the saddle.", "eV": null, "withheld_because": ["In the adsorbed complex, Co73–C74, Co73–C75, Co73–C77 and Co73–C78 parted, so that isn't a state of the whole gas."]}, {"quantity": "adsorption energy", "definition": "The energy of the adsorbed complex less that of the reactants apart. In that state a ligand has largely left its centre, so the gas isn't merely adsorbed. Only places near the reacting sites were searched.", "eV": null, "withheld_because": ["In the adsorbed complex, Co73–C74, Co73–C75, Co73–C77 and Co73–C78 parted, so that isn't a state of the whole gas."]}, {"quantity": "reaction energy", "definition": "The energy of the path's end less that of the reactants apart. It's negative where the step releases energy. The product is the minimum in which this path ends, and may not be the lowest.", "eV": {"r²SCAN+rVV10": -2.21, "rev-vdW-DF2": -1.57, "RPBE": 0.16}, "agreement": "The slab's 2 methods with dispersion agree on the sign, and span 0.64 eV, or 29% of r²SCAN+rVV10's value. RPBE, without dispersion, has the opposite sign to r²SCAN+rVV10.", "zero_point_term_to_add_eV": {"r²SCAN+rVV10": -0.08}}, {"quantity": "reaction energy to the lowest product found", "definition": "The same equation's energy, to the lowest product of a separate search over sites and conformers, which a learned potential proposed and DFT relaxed. No path to that product was calculated. This case's series take this value. Its route or site, before it relaxed: with the molecule's Co brought to a Cu atom bonded to seven Cu, and its C to a Cu atom bonded to seven Cu. In it C86 is bonded to O87 and Cu61.", "eV": {"r²SCAN+rVV10": -2.29, "rev-vdW-DF2": -1.69, "RPBE": -0.08}, "agreement": "The slab's 2 methods with dispersion agree on the sign, and span 0.60 eV, or 26% of r²SCAN+rVV10's value. RPBE, without dispersion, has the same sign as r²SCAN+rVV10."}], "rate_constants": {"about": "log₁₀ of rates in s⁻¹ over one saddle at one site, by harmonic transition-state theory. Each takes its method's energies, and r²SCAN+rVV10's quantum vibrations of the atoms that the zero-point terms cover, with those under 50 cm⁻¹ raised to that. The spread is that of the methods with dispersion. It isn't the whole error, since tunnelling, other paths, anharmonic motion and the other atoms' entropy are left out. None is given where a barrier is too low for the theory, or from a molecule that the method binds by under 3kT. They haven't been checked against measurements, and aren't rates of growth or etching.", "tables": [{"of": "Backwards from the path's end over the saddle.", "rates": [{"celsius": 100, "log10_per_second": {"r²SCAN+rVV10": 5.5, "rev-vdW-DF2": 5.9, "RPBE": 6.2}, "spread_in_decades": 0.4}, {"celsius": 200, "log10_per_second": {"r²SCAN+rVV10": 7.0, "rev-vdW-DF2": 7.3, "RPBE": 7.5}, "spread_in_decades": 0.3}, {"celsius": 300, "log10_per_second": {"r²SCAN+rVV10": 7.9, "rev-vdW-DF2": 8.2, "RPBE": 8.3}, "spread_in_decades": 0.3}, {"celsius": 400, "log10_per_second": {"r²SCAN+rVV10": 8.6, "rev-vdW-DF2": 8.8, "RPBE": 8.9}, "spread_in_decades": 0.2}]}]}, "states": {"about": "All of these are r²SCAN+rVV10's, unless a key names another method. An atom's number is its place in the cell, and a bonded neighbour is any atom within about 1.3 times the sum of the covalent radii, which at a saddle can be a mere contact. Energies count from the surface before the step, with any arriving gas far away. An imaginary wavenumber is from DFT's curvature along a direction that the optimiser's model gave, so its size is a lower limit. Atoms' moments are Hirshfeld's. Where a molecule has no bound empty level, its LUMO is a state of its box. A d band's centre is taken from 10 eV below the Fermi level to 5 eV above. The dipole is the whole cell's, and is positive where its positive end is on top.", "in_order": [{"state": "the surface before the step", "is": "a minimum", "bonded_neighbours_Å": {"Cu67": "Cu47 2.45, Cu59 2.46, Cu58 2.46, Cu56 2.46, Cu55 2.46, Cu70 2.52, Cu64 2.52"}, "bader_charges_e": {"Cu67": 0.0}, "work_function_eV": 4.54, "d_band_centres_from_the_fermi_level_eV": {"Cu67": -2.46}, "dipole_e_Å": -0.02}, {"state": "the arriving gas", "is": "a molecule of CoC₇H₅O₂", "lengths_Å": {"Co73–C84": 1.71}, "bonded_neighbours_Å": {"Co73": "C84 1.71, C86 1.71, C75 2.05, C78 2.06, C77 2.09, C74 2.09, C76 2.09", "C84": "O85 1.15, Co73 1.71"}, "bader_charges_e": {"Co73": 0.68, "C84": 0.97}, "homo_lumo_gap_eV": {"r²SCAN+rVV10": 3.02}}, {"state": "the adsorbed complex", "is": "a minimum off the path, which may lie at another site", "lengths_Å": {"Co73–C84": 1.76, "Co73–Cu68": 2.42, "Co73–Cu67": 2.42}, "bonded_neighbours_Å": {"Cu67": "C86 2.08, Co73 2.42, Cu58 2.46, Cu55 2.46, Cu47 2.49, Cu64 2.50, Cu56 2.50, Cu70 2.56, Cu59 2.56", "Cu68": "C84 2.08, Co73 2.42, Cu60 2.46, Cu57 2.46, Cu48 2.49, Cu65 2.50, Cu56 2.50, Cu71 2.56, Cu59 2.56", "Co73": "H81 1.75, C86 1.76, C84 1.76, C76 2.14, Cu68 2.42, Cu67 2.42, Cu59 2.56, Cu71 2.58, Cu70 2.58", "C84": "O85 1.17, Co73 1.76, Cu68 2.08"}, "bader_charges_e": {"Cu67": 0.1, "Cu68": 0.1, "Co73": 0.39, "C84": 0.8, "sum over the atoms from the gas": -0.82}, "work_function_eV": 4.52, "dipole_e_Å": -0.07, "other_bonds_since_the_reactants": "Cu59–Co73, Cu61–C77, Cu61–C78, Cu62–C74, Cu62–C75, Cu67–C86, Cu68–Co73, Cu68–C84 and 3 more formed, and Co73–C74, Co73–C75, Co73–C77 and Co73–C78 parted"}, {"state": "the path's start", "is": "a minimum", "energy_eV": -1.8, "lengths_Å": {"Co73–C84": 1.86, "Co73–Cu67": 2.56, "C84–Cu67": 1.93}, "other_bonds_since_the_reactants": "Cu68–Co73, Cu68–C86 and Cu70–C84 formed"}, {"state": "the saddle", "is": "a saddle", "energy_eV": -1.7, "lengths_Å": {"Co73–C84": 2.26, "Co73–Cu67": 2.58, "C84–Cu67": 1.88}, "imaginary_wavenumber_per_cm": 180, "bonded_neighbours_Å": {"Cu67": "C84 1.88, Cu70 2.47, Cu55 2.47, Cu58 2.48, Cu47 2.49, Cu56 2.49, Cu64 2.51, Cu59 2.54, Co73 2.58", "Co73": "C86 1.77, C77 2.05, C78 2.08, C76 2.10, C74 2.18, C75 2.18, C84 2.26, Cu68 2.51, Cu67 2.58", "C84": "O85 1.17, Cu67 1.88, Cu70 2.21, Co73 2.26"}, "bader_charges_e": {"Cu67": 0.15, "Co73": 0.58, "C84": 0.76, "sum over the atoms from the gas": -0.54}, "moments_muB": {"cell": 0.35, "Cu67": 0.01, "Co73": 0.4, "C84": -0.01}, "work_function_eV": 4.04, "dipole_e_Å": 0.24, "other_bonds_since_the_reactants": "Cu68–Co73, Cu68–C86 and Cu70–C84 formed"}, {"state": "the path's end", "is": "a minimum", "energy_eV": -2.21, "lengths_Å": {"Co73–C84": 3.49, "Co73–Cu67": 2.55, "C84–Cu67": 2.1}, "bonded_neighbours_Å": {"Cu67": "C84 2.10, Cu70 2.48, Cu56 2.53, Cu59 2.55, Cu64 2.55, Cu55 2.56, Cu58 2.57, Cu47 2.59, Co73 2.55", "Co73": "C86 1.73, C77 2.05, C78 2.09, C76 2.09, C75 2.13, C74 2.14, Cu68 2.51, Cu67 2.55, Cu65 2.66, Cu56 2.72, Cu64 2.72", "C84": "O85 1.16, Cu70 1.87, Cu67 2.10"}, "bader_charges_e": {"Cu67": 0.16, "Co73": 0.44, "C84": 0.88, "sum over the atoms from the gas": -0.62}, "work_function_eV": 4.01, "dipole_e_Å": 0.26, "other_bonds_since_the_reactants": "Cu56–Co73, Cu64–Co73, Cu64–C75, Cu65–Co73, Cu68–Co73, Cu68–C86 and Cu70–C84 formed"}]}, "structures": {"about": "Positions in Å of the reacting groups and the atoms that hold them, with the vacuum along +z. The slab is periodic in its plane, so two bonded atoms may be printed a cell apart. The minima and saddles are r²SCAN+rVV10's.", "the path's start": "Cu47 2.52 -0.01 9.76; Cu55 1.26 -1.77 11.08; Cu56 1.26 1.78 11.05; Cu58 3.77 -1.79 11.06; Cu59 3.80 1.78 10.99; Cu64 0.02 0.04 12.25; Cu65 0.01 3.52 12.25; Cu67 2.53 0.01 12.24; Cu68 2.52 3.55 12.24; Cu70 5.03 -0.01 12.24; Co73 2.02 1.77 14.02; C74 0.04 2.47 14.70; C75 0.05 1.04 14.69; C76 1.13 0.61 15.52; C77 1.78 1.76 16.06; C78 1.11 2.90 15.54; H79 -0.73 3.10 14.26; H80 -0.71 0.40 14.25; H81 1.40 -0.42 15.71; H82 2.63 1.76 16.71; H83 1.37 3.93 15.74; C84 3.40 0.53 13.88; O85 4.27 0.12 14.58; C86 3.38 3.03 13.90; O87 4.24 3.46 14.59", "the saddle": "Cu47 2.52 -0.01 9.77; Cu55 1.25 -1.77 11.09; Cu56 1.27 1.76 11.06; Cu58 3.77 -1.80 11.05; Cu59 3.79 1.80 10.98; Cu64 0.04 0.07 12.29; Cu65 0.01 3.50 12.27; Cu67 2.55 -0.02 12.26; Cu68 2.50 3.54 12.22; Cu70 5.01 -0.01 12.25; Co73 1.83 1.82 13.93; C74 -0.15 2.34 14.66; C75 -0.05 0.92 14.57; C76 1.05 0.50 15.38; C77 1.63 1.66 15.96; C78 0.89 2.79 15.51; H79 -0.96 2.94 14.26; H80 -0.82 0.26 14.16; H81 1.39 -0.51 15.51; H82 2.50 1.67 16.61; H83 1.09 3.82 15.77; C84 3.51 0.31 13.84; O85 4.10 0.08 14.83; C86 3.25 2.87 13.92; O87 4.20 3.32 14.47", "the path's end": "Cu47 2.53 -0.01 9.81; Cu55 1.27 -1.74 11.13; Cu56 1.27 1.76 11.07; Cu58 3.75 -1.80 11.05; Cu59 3.78 1.80 10.98; Cu64 0.04 0.08 12.31; Cu65 -0.02 3.50 12.28; Cu67 2.58 0.05 12.40; Cu68 2.45 3.58 12.22; Cu70 5.06 -0.03 12.23; Co73 1.46 1.88 13.78; C74 -0.44 2.20 14.70; C75 -0.22 0.79 14.52; C76 0.99 0.44 15.22; C77 1.49 1.63 15.81; C78 0.61 2.71 15.49; H79 -1.32 2.74 14.37; H80 -0.96 0.07 14.16; H81 1.41 -0.54 15.30; H82 2.41 1.70 16.38; H83 0.74 3.74 15.79; C84 4.09 -0.42 13.78; O85 3.97 -0.80 14.87; C86 3.08 2.47 13.77; O87 4.17 2.71 14.20"}, "notes_on_the_results": {"doubts": ["The path's start lies 0.72 eV above the adsorbed complex. No path up to it was converged, so a higher saddle may lie there. Or a much easier way may start from that complex.", "The single point of the path's start has a force of 0.28 eV/Å, where the run that made its structure had 0.01. That run had no spin, and the single point has moments.", "The single point of the saddle has a force of 0.15 eV/Å, where the run that made its structure had 0.02. That run had no spin, and the single point has moments."]}, "run_times": ["search for the step's paths with the learned potential PET-MAD and D3(BJ) (87 atoms): 4,273 s on 16 vCPUs (AMD EPYC).", "first guesses at the step's saddles with the learned potential PET-MAD and D3(BJ) (87 atoms): 315 s on 16 vCPUs (Intel Xeon).", "searches for saddles and their ends with a learned potential, and not DFT, 3 runs (87 atoms): 38 to 419 s each on one shared H100.", "turning groups about their bonds, with no energies: 3 s on 4 vCPUs (Intel Xeon).", "relaxations with a learned potential, and not DFT, 2 runs (87 atoms): 21 to 46 s each on one shared H100.", "checks of the proposed structures with the learned potential PET-MAD and D3(BJ), 2 runs (87 atoms): 27 to 135 s each on 8 vCPUs (Intel Xeon).", "r²SCAN+rVV10 relaxation in our DFT code, with the learned potential PET-MAD choosing the steps (72 atoms): 162 s on 16 vCPUs (Intel Xeon).", "r²SCAN+rVV10 single point in our DFT code, with a search for lower electronic states (72 atoms): 1,528 s on 16 vCPUs (Intel Xeon).", "r²SCAN+rVV10 relaxation of a molecule in our DFT code, with the learned potential PET-MAD choosing the steps, 2 runs (15 atoms): 43 to 126 s each on 8 vCPUs (AMD EPYC).", "r²SCAN+rVV10 single point of a molecule in our DFT code, with a search for lower electronic states (15 atoms): 55 s on 8 vCPUs (AMD EPYC).", "r²SCAN+rVV10 search for saddles and their ends in our DFT code, with the learned potential PET-MAD choosing the steps (87 atoms): 10,328 s on 32 vCPUs (Intel Xeon).", "r²SCAN+rVV10 single point in our DFT code, with a search for lower electronic states, 11 runs (87 atoms): 471 to 1,467 s each on 32 vCPUs (AMD EPYC, Intel Xeon).", "r²SCAN+rVV10 relaxation in our DFT code, with the learned potential PET-MAD choosing the steps, 8 runs (87 atoms): 210 to 414 s each on 32 vCPUs (AMD EPYC, Intel Xeon).", "search for the lowest product with the learned potential PET-MAD and D3(BJ) (87 atoms): 486 s on 16 vCPUs (AMD EPYC).", "rev-vdW-DF2 single point in our DFT code, with a search for lower electronic states (87 atoms): 395 s on 32 vCPUs (AMD EPYC).", "RPBE single point in our DFT code, with a search for lower electronic states (87 atoms): 396 s on 32 vCPUs (Intel Xeon).", "rev-vdW-DF2 single point of a molecule in our DFT code, with a search for lower electronic states (15 atoms): 26 s on 8 vCPUs (AMD EPYC).", "RPBE single point of a molecule in our DFT code, with a search for lower electronic states (15 atoms): 24 s on 8 vCPUs (AMD EPYC).", "rev-vdW-DF2 single point in our DFT code, with a search for lower electronic states (72 atoms): 856 s on 16 vCPUs (Intel Xeon).", "RPBE single point in our DFT code, with a search for lower electronic states (72 atoms): 310 s on 16 vCPUs (AMD EPYC).", "rev-vdW-DF2 single points on 3 structures in our DFT code, with a search for lower electronic states (87 atoms): 1,552 s on 32 vCPUs (Intel Xeon).", "RPBE single points on 3 structures in our DFT code, with a search for lower electronic states (87 atoms): 1,660 s on 32 vCPUs (Intel Xeon).", "r²SCAN+rVV10 force constants by finite differences in our DFT code, 3 runs (87 atoms): 2,823 to 3,736 s each on 32 vCPUs (AMD EPYC, Intel Xeon).", "r²SCAN+rVV10 force constants by finite differences in our DFT code (15 atoms): 540 s on 8 vCPUs (AMD EPYC).", "r²SCAN+rVV10 force constants by finite differences in our DFT code (72 atoms): 621 s on 16 vCPUs (Intel Xeon Platinum 8375C)."]}